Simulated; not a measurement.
{"formula": "Nb10Ga6C", "space_group": "P-31m", "property": "electric field gradients and quadrupole couplings", "method": {"name": "r²SCAN", "program": "dft", "known_error": "In our tests on 74 crystals, 83 quadrupole couplings of various elements lay typically 10% from the measured ones, and within 25% four times in five, though small ones can be far off."}, "notes": ["The gradients are for atoms at rest. Vzz is the tensor's principal value of largest size. A coupling is the size of eQVzz/h, for the isotope's tabulated quadrupole moment Q (Stone, IAEA, INDC(NDS)-0833, 2021). A site's number counts its element's sites in the structure's order."], "caution": "Some of these results are doubtful; see the notes after them.", "structure": {"cell": {"a": 7.742, "c": 5.271}, "sites": [["Nb", "2c", "1/3", "2/3", 0], ["Nb", "2d", "1/3", "2/3", 0.5], ["Nb", "6k", 0.2364, 0, 0.2473], ["Ga", "6k", 0.4004, 0, 0.7462], ["C", "1a", 0, 0, 0]], "relaxed_in": "r²SCAN", "starting_structure": "a guess, made by putting other elements into another crystal's structure, and relaxing or resizing it with learned potentials"}, "values": {"sites": {"Nb1": {"Vzz_1e21_V_per_m2": -3.01, "asymmetry": 0.0, "isotope": "93Nb", "quadrupole_coupling_size_MHz": 23.3, "highest_NQR_line_MHz": 3.88}, "Nb2": {"Vzz_1e21_V_per_m2": -2.69, "asymmetry": 0.0, "isotope": "93Nb", "quadrupole_coupling_size_MHz": 20.8, "highest_NQR_line_MHz": 3.47}, "Nb3": {"Vzz_1e21_V_per_m2": 3.18, "asymmetry": 0.73, "isotope": "93Nb", "quadrupole_coupling_size_MHz": 24.6, "highest_NQR_line_MHz": 3.92}, "Ga": {"Vzz_1e21_V_per_m2": -6.55, "asymmetry": 0.85, "Vzz_axis": "at right angles to c", "isotope": "69Ga", "quadrupole_coupling_size_MHz": 27.1, "highest_NQR_line_MHz": 15.1}, "C": {"Vzz_1e21_V_per_m2": -0.26, "asymmetry": 0.0}}}, "ground_state": {"method": "r²SCAN", "program": "dft", "energy_above_hull_meV_per_atom": 0, "magnetic_order": "none"}, "notes_on_the_results": {"notes": ["By Löwdin's projections, Ga's p orbital along the axis of Vzz holds 0.90 electrons, and the two across it 0.81 each on average. These counts move charge from anions to cations, so they compare only between sites with like neighbours, and to about 0.03 electron. In our tests an imbalance of under 0.2 electron followed the gradient poorly.", "At Nb1, Nb2, Nb3 and C, a coarser mesh of k-points may change the gradient by up to a quarter, or by 0.04 × 10²¹ V/m² where it is small.", "Where the asymmetry is near 1, Vzz's sign and axis say little."]}, "run_times": {"this_property": ["r²SCAN single point with electric field gradients, 2 runs (17 atoms): 13 s (490 k-points) and 16 s (768 k-points) on 16 vCPUs (AMD EPYC).", "r²SCAN single point (17 atoms, 490 k-points): 18 s on 16 vCPUs (AMD EPYC).", "Together these used 13 vCPU-minutes."]}}